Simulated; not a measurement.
{"title": "Diffusion of C through TiB₂, as an interstitial", "series": ["C in conducting borides, oxides and phosphides, between the sites", "Light impurities in TiB₂, between the sites"], "method": "Plane-wave PAW DFT in VASP 6.6.1, in a neutral periodic cell of the ideal crystal, of fixed size, with no spin–orbit coupling. The supercells have no spin, though PBEsol tested the guest's main structures for a moment. The learned potentials PET-OMat-S 1.0 and PET-MAD-S 1.6 proposed structures and shaped the optimiser's steps, and give none of the values. r²SCAN relaxed them with quicker settings: a coarse 2×2×2 k-mesh, a smearing of 0.2 eV, a cutoff of 400 eV, and softer PAW datasets, some with fewer semicore shells. Those also gave the guest's force constants, by central differences with the host held still. Its final energies are single points at 500 eV, with the recommended or harder datasets, on a 5×5×5 mesh in the coarse mesh's density (Harris's energy), extrapolated from a smearing of 0.1 eV to none. For those each structure was given any symmetry that it had within 0.1 Å, and stretched to those datasets' lattice, which was relaxed at 800 eV. r²SCAN+rVV10, PBEsol and RPBE gave single points at those structures on the coarse mesh, stretched to each one's own lattice (for r²SCAN+rVV10 only to first order, by the pressure), and take r²SCAN's correction for the mesh and its force constants. Each relaxed its own gases and elements.", "search": "Between them the potentials found 23 forms and tried 117 paths. r²SCAN's runs on those that could matter numbered 31 for single points, 5 for relaxations and 5 for searches for saddles. Each new saddle that converged was followed down to its ends. Twenty random cases were searched again, harder and from another seed but with the same potentials. They gave no path that was over 0.02 eV (1%) lower. The guest may push out a host atom that stays near, but the crystal has no other defect. In a real film, grain boundaries are often much faster than the lattice.", "definitions": "A migration barrier is the highest saddle of the lowest path found on which the guest can travel without end in those directions, over its lowest form. Directions are on the conventional cell's three axes. The diffusivity is a lone interstitial's, from harmonic transition-state theory for each hop found, summed over the crystal's network of them. It counts only the guest's own vibrations, and leaves out the host's, tunnelling, recrossing, expansion, melting and changes of phase. The theory fails where a barrier is under a few kT, and an error of 0.1 eV is 0.75 decades at 400 °C. The activation energy and D₀ are those of the tangent to ln D against 1/kT. The permeability is the interstitials' steady flux times a film's thickness, with 1 bar of each named gas on one side and no guest on the other. It assumes a dilute solution, surfaces in equilibrium with the gases, and that no compound of the guest forms, so under a reactive gas it's only a coefficient, to be scaled down to the guest's real activity. A relaxation volume is the defect's swelling of the crystal at a fixed shape: the rise in the cell's pressure times its volume, over the bulk modulus for an even scaling of the perfect crystal. A free crystal's can differ much where the crystal is anisotropic or its atoms shift under pressure, and a small one even in sign. The strain energy is roughly what the even swelling would release, and hasn't been taken off.", "known_errors": "The main method was set against measurements of B, C, N or O in compounds: 1 of its activation energies was off by 8% (0.17 eV too high). That had too few cases for a verdict. Any other quantity here is unchecked. In tests, a still finer mesh moved barriers by up to 0.04 eV (3%) in eight cases, harder datasets at 600 eV by up to 0.01 eV (1%) in six, and a self-consistent density by as much in five. The fine mesh's own correction can be 0.2 eV (about 10%), so the path that the coarse one chose may not be quite the lowest. The cell's size wasn't tested. Relaxation volumes come from the coarse mesh, and were up to 12% off for five interstitials, and probably about 20% for copper's vacancy, though one doubtful test gave 50%. A hop that seemed to lie well under the highest had only one single point, which can miss its top.", "doubts": ["Some of these results are doubtful; see the notes after them."], "host": {"name": "TiB₂", "structure": "AlB₂ type", "space_group": "P6/mmm (191)", "r²SCAN lattice constants, Å": [3.027, 3.027, 3.228], "r²SCAN bulk modulus, under a uniform stretch with no relaxation, GPa": 262, "supercell": "192 sites, about 12 Å or more from their images", "formation energy, eV per atom": {"r²SCAN": -1.12, "r²SCAN+rVV10": -1.13, "PBEsol": -1.12, "RPBE": -1.03}, "r²SCAN mean Bader charges, e": {"Ti": 1.51, "B": -0.75}}, "traps": "In r²SCAN, the B vacancy binds this guest by 7.94 eV. In r²SCAN, the Ti vacancy binds this guest by 3.51 eV. That vacancy isn't a plain one: with the guest a host atom leaves its site. With vacancies in equilibrium, r²SCAN has at most about 10^-35 of the guests as interstitials at 400 °C. So a measured diffusivity would be that much lower, unless the guest moves faster with vacancies, which wasn't calculated. Such traps lower the effective diffusivity, but not the steady permeation by interstitials.", "values": {"migration barrier within the (0 0 1) plane, eV": {"static": {"r²SCAN": 0.17, "r²SCAN+rVV10": 0.13, "PBEsol": 0.11, "RPBE": 0.11}, "with zero-point energies": {"r²SCAN": 0.12, "r²SCAN+rVV10": 0.07, "PBEsol": 0.1, "RPBE": 0.05}}, "migration barrier in all three dimensions, eV": {"static": {"r²SCAN": 0.7, "r²SCAN+rVV10": 0.69, "PBEsol": 0.85, "RPBE": 0.67}, "with zero-point energies": {"r²SCAN": 0.64, "r²SCAN+rVV10": 0.63, "PBEsol": 0.84, "RPBE": 0.61}}, "agreement": "r²SCAN, r²SCAN+rVV10, PBEsol and RPBE put the lowest static barrier from 0.11 to 0.17 eV, a spread of 35% of r²SCAN's value.", "diffusivity in the fastest direction": {"direction, in r²SCAN at 400 °C": "within the (0 0 1) plane", "log₁₀ D, with D in m²/s": {"100 °C": {"r²SCAN": -9.1, "r²SCAN+rVV10": -8.8, "PBEsol": -9.0, "RPBE": -8.5}, "400 °C": {"r²SCAN": -8.4, "r²SCAN+rVV10": -8.3, "PBEsol": -8.4, "RPBE": -8.2}, "800 °C": {"r²SCAN": -8.1, "r²SCAN+rVV10": -8.1, "PBEsol": -8.1, "RPBE": -8.0}}, "activation energy at 400 °C, eV": {"r²SCAN": 0.1, "r²SCAN+rVV10": 0.08, "PBEsol": 0.1, "RPBE": 0.06}, "log₁₀ D₀ at 400 °C, with D₀ in m²/s": {"r²SCAN": -7.6, "r²SCAN+rVV10": -7.7, "PBEsol": -7.6, "RPBE": -7.8}}, "diffusivity in the slowest direction": {"direction, in r²SCAN at 400 °C": "along [0 0 1]", "log₁₀ D, with D in m²/s": {"100 °C": {"r²SCAN": -14.6, "r²SCAN+rVV10": -14.8, "PBEsol": -17.5, "RPBE": -14.5}, "400 °C": {"r²SCAN": -10.8, "r²SCAN+rVV10": -10.9, "PBEsol": -12.4, "RPBE": -10.8}, "800 °C": {"r²SCAN": -9.1, "r²SCAN+rVV10": -9.2, "PBEsol": -10.1, "RPBE": -9.1}}, "activation energy at 400 °C, eV": {"r²SCAN": 0.63, "r²SCAN+rVV10": 0.64, "PBEsol": 0.85, "RPBE": 0.62}, "log₁₀ D₀ at 400 °C, with D₀ in m²/s": {"r²SCAN": -6.1, "r²SCAN+rVV10": -6.1, "PBEsol": -6.0, "RPBE": -6.2}}, "log₁₀ of the permeability in the fastest direction, in atoms m⁻¹ s⁻¹": {"under CH₄ and H₂": {"100 °C": {"r²SCAN": -71.9, "r²SCAN+rVV10": -70.5, "PBEsol": -67.9, "RPBE": -68.6}, "400 °C": {"r²SCAN": -27.8, "r²SCAN+rVV10": -27.0, "PBEsol": -25.5, "RPBE": -26.0}, "800 °C": {"r²SCAN": -7.1, "r²SCAN+rVV10": -6.6, "PBEsol": -5.7, "RPBE": -6.0}}}}, "the lowest form, in r²SCAN": {"form": "The guest lies 0.87 Å from the nearest site, which is one of B. Sites with no atom of their own within 0.7 Å: B (0.9 Å from the guest), B (0.9 Å from the guest). An atom of B (1.4 Å from the guest) lies off the sites, or shares one. An atom of B (1.4 Å from the guest) lies off the sites, or shares one.", "guest's nearest atoms' distances, Å": {"B": [1.36, 1.36]}, "guest's Bader charge, e": -2.42, "guest's Bader volume, Å³": 10.2, "quanta of the guest's vibrations, meV": [62, 66, 188], "relaxation volume, Å³": 12.8, "strain energy of the fixed cell, eV": 0.08, "atoms around the guest (x y z from it, Å)": "B 1.18 -0.68 0.00; B -1.18 0.68 0.00; Ti -0.74 -1.29 -1.57; Ti 0.74 1.29 -1.57; Ti -0.74 -1.29 1.57; Ti 0.74 1.29 1.57; B -2.44 -0.42 0.00; B 2.44 0.42 0.00; B -0.85 2.32 0.00; B 0.85 -2.32 0.00; B 2.27 2.17 0.00; B 0.74 3.05 0.00; B -0.74 -3.05 0.00; B -2.27 -2.17 0.00; Ti 2.37 -1.37 -1.66; Ti -2.37 1.37 -1.66; Ti 2.37 -1.37 1.66; Ti -2.37 1.37 1.66; B 0.76 -0.44 3.21; B -0.76 0.44 3.21; B 0.76 -0.44 -3.21; B -0.76 0.44 -3.21"}, "the highest saddle for travel within the (0 0 1) plane, in r²SCAN": {"on a hop in which": "the guest moves 0.63 Å", "form": "The guest lies 1.62 Å from the nearest site, which is one of Ti.", "guest's nearest atoms' distances, Å": {"B": [1.6, 1.6], "Ti": [1.87, 1.87, 2.08]}, "guest's Bader charge, e": -1.82, "guest's Bader volume, Å³": 8.9, "quanta of the guest's vibrations across the path, meV": [93, 109], "relaxation volume, Å³": 9.4, "strain energy of the fixed cell, eV": 0.04, "atoms around the guest (x y z from it, Å)": "B 0.26 -0.15 -1.58; B 0.26 -0.15 1.58; Ti -1.42 -1.22 0.00; Ti 0.35 1.84 0.00; Ti 1.80 -1.04 0.00; B -1.30 0.75 -1.66; B -1.30 0.75 1.66; B 0.24 -1.96 -1.68; B 1.82 0.77 -1.68; B 0.24 -1.96 1.68; B 1.82 0.77 1.68; Ti -2.79 1.61 0.00; B -1.26 2.49 -1.61; B -2.78 -0.15 -1.61; B -1.26 2.49 1.61; B -2.78 -0.15 1.61; B 1.79 2.51 -1.65; B -1.28 -2.80 -1.65; B 1.79 2.51 1.65; B -1.28 -2.80 1.65"}, "the highest saddle for travel in all three dimensions, in r²SCAN": {"on a hop in which": "the guest moves 1.1 Å", "form": "The guest lies 0.74 Å from the nearest site, which is one of B. Site with no atom of its own within 0.7 Å: B (0.7 Å from the guest). An atom of B (1.4 Å from the guest) lies off the sites, or shares one.", "guest's nearest atoms' distances, Å": {"B": [1.38, 1.49]}, "guest's Bader charge, e": -2.21, "guest's Bader volume, Å³": 10.1, "quanta of the guest's vibrations across the path, meV": [52, 144], "relaxation volume, Å³": 11.8, "strain energy of the fixed cell, eV": 0.07, "atoms around the guest (x y z from it, Å)": "B 1.06 -0.28 0.84; B -1.16 0.87 0.34; Ti -1.05 -1.02 -1.28; B 0.65 -1.94 0.49; Ti 0.56 1.65 -1.20; Ti -0.90 -0.96 1.99; B 2.29 0.80 0.52; B -2.55 -0.11 0.40; Ti 2.10 -0.98 -1.16; Ti 0.60 1.63 2.03; B -0.97 2.56 0.41; B 0.57 -0.11 -2.84; B -0.92 -2.73 0.42; B -0.95 0.76 -2.82; B -2.45 -1.86 0.42; Ti -2.51 1.66 -1.23; Ti 2.26 -1.06 2.15; B 2.11 2.50 0.44; B 0.57 -1.86 -2.80; B 0.59 3.37 0.43"}, "path": {"about": "These hops can be repeated without end, with any steps between forms that differ by under 0.35 Å, which are taken to have no barrier and aren't listed. Energies here are r²SCAN's with the quicker settings, which can be 0.1 eV or more off, over form A, which is the lowest. A form with no energy wasn't fully relaxed in DFT, and its shape may be a learned potential's. A is in none of these hops, so the barrier includes their forms' height over it, and reaching them from A may cost more.", "forms": {"A": {"energy, eV": 0.0, "form": "The guest lies 0.87 Å from the nearest site, which is one of B. Sites with no atom of their own within 0.7 Å: B (0.9 Å from the guest), B (0.9 Å from the guest). An atom of B (1.4 Å from the guest) lies off the sites, or shares one. An atom of B (1.4 Å from the guest) lies off the sites, or shares one.", "guest's nearest atoms' distances, Å": {"B": [1.36, 1.36]}}, "B": {"energy, eV": null, "form": "The guest lies 1.49 Å from the nearest site, which is one of B.", "guest's nearest atoms' distances, Å": {"B": [1.6, 1.7, 1.83], "Ti": [1.87, 1.87]}}, "C": {"energy, eV": 0.07, "form": "The guest lies 1.54 Å from the nearest site, which is one of Ti.", "guest's nearest atoms' distances, Å": {"B": [1.66, 1.73, 1.81, 2.1], "Ti": [1.86, 1.86]}}, "D": {"energy, eV": 0.07, "form": "The guest lies 1.61 Å from the nearest site, which is one of B.", "guest's nearest atoms' distances, Å": {"B": [1.58, 1.58], "Ti": [1.91, 1.91, 1.91]}}}, "hops": [{"from": "B", "to": "B", "top, eV": null, "note": "No saddle was shown to join these forms. The path is a learned potential's or a straight one, which DFT checked only by single points."}, {"from": "C", "to": "D", "in which": "the guest moves 0.63 Å", "top, eV": 0.12}, {"from": "D", "to": "C", "in which": "the guest moves 0.63 Å", "top, eV": 0.12}]}, "notes_on_the_results": {"doubts": ["The barrier rests on a hop that DFT checked only by single points, as no descent from a saddle confirmed it. Without that hop the quicker settings give 0.68 eV, in place of 0.12."]}, "run_times": ["a perfect crystal, relaxed in r²SCAN in VASP, 5 runs (2 to 12 atoms): 68 to 417 s each on 32 vCPUs (AMD EPYC, Intel Xeon).", "a perfect crystal, relaxed in PBEsol in VASP, 4 runs (2 to 12 atoms): 49 to 209 s each on 32 vCPUs (AMD EPYC, Intel Xeon).", "a perfect crystal, relaxed in RPBE in VASP, 4 runs (2 to 12 atoms): 35 to 324 s each on 32 vCPUs (AMD EPYC, Intel Xeon).", "a perfect crystal, relaxed in r²SCAN+rVV10 in VASP, 4 runs (2 to 12 atoms): 68 to 400 s each on 32 vCPUs (AMD EPYC, Intel Xeon).", "a reference gas, relaxed in r²SCAN in VASP, with its vibrations, 2 runs (2 to 5 atoms): 197 to 443 s each on 16 vCPUs (AMD EPYC).", "a reference gas, relaxed in PBEsol in VASP, with its vibrations, 2 runs (2 to 5 atoms): 195 to 223 s each on 16 vCPUs (AMD EPYC).", "a reference gas, relaxed in RPBE in VASP, with its vibrations, 2 runs (2 to 5 atoms): 90 to 269 s each on 16 vCPUs (AMD EPYC, Intel Xeon).", "a reference gas, relaxed in r²SCAN+rVV10 in VASP, with its vibrations, 2 runs (2 to 5 atoms): 550 to 2,214 s each on 16 vCPUs (AMD EPYC).", "single points in r²SCAN and r²SCAN+rVV10 in VASP, with Bader charges by critic2, and r²SCAN's levels on the fine mesh, 8 runs (192 to 193 atoms): 4,466 to 10,845 s each on 32 vCPUs (AMD EPYC, Intel Xeon).", "a PBEsol single point in VASP, on the coarse mesh, 8 runs (192 to 193 atoms): 916 to 1,427 s each on 16 vCPUs (AMD EPYC, Intel Xeon).", "a RPBE single point in VASP, on the coarse mesh, 8 runs (192 to 193 atoms): 1,041 to 1,479 s each on 16 vCPUs (AMD EPYC, Intel Xeon).", "a search for forms and paths with the learned potential PET-OMat-S 1.0, which only proposes structures (193 atoms): 1,693 s on 8 vCPUs (Intel Xeon).", "a search for forms and paths with the learned potential PET-MAD-S 1.6, which only proposes structures (193 atoms): 1,308 s on 8 vCPUs (Intel Xeon).", "the choice of the next runs, with any further paths from the learned potential PET-OMat-S 1.0, 10 runs: 3 to 5 s each on 4 vCPUs (AMD EPYC, Intel Xeon).", "a r²SCAN single point in VASP, to screen a proposed structure, 31 runs (193 atoms): 647 to 1,981 s each on 16 vCPUs (AMD EPYC, Intel Xeon).", "a r²SCAN relaxation in VASP, with the guest's force constants, 5 runs (193 atoms): 1,732 to 3,266 s each on 32 vCPUs (AMD EPYC, Intel Xeon).", "a r²SCAN search for a saddle in VASP, with the guest's force constants and a descent to its ends, 5 runs (193 atoms): 3,596 to 8,773 s each on 32 vCPUs (AMD EPYC).", "PBEsol single points in VASP, with and without spin, 2 runs (193 atoms): 2,283 to 2,380 s each on 16 vCPUs (AMD EPYC, Intel Xeon)."]}